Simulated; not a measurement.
{"material": "AlN with La on 8.33% of the cation sites, as a (0001) film at +1% biaxial strain", "wanted": "its permittivity, stiffness and piezoelectric constants", "series": ["AlN with 4 X on cation sites, in a cell of 48 formula units, as a film at +1% strain: the element X changes", "AlN with 4 La on cation sites, in a cell of 48 formula units, as a film: the strain changes", "Wurtzites with 4 La on cation sites, in a cell of 48 formula units, as a film at +1% strain: the host changes", "AlN with n La on cation sites, in a cell of 48 formula units, as a film at +1% strain: the number n changes"], "method": "Plane-wave PAW DFT in our DFT code, at 0 K, in a neutral periodic cell of 48 formula units, Al44La4N48, with a smooth cutoff centred at 570 eV (510 in HSE06). Structures were searched with the learned potential PET-MAD, and relaxed on the forces of r²SCAN+rVV10. The cations are in one fixed quasi-random arrangement. The film is a bulk cell with no surfaces, whose plane is held at this strain from the same composition's stress-free wurtzite phase (positive is tensile). Its height is free. Values in r²SCAN, PBEsol and LDA are each relaxed again in that functional, on its own lattice. Gaps are between the last filled and the first empty level on four k-points that include Γ, after a search for lower electronic states, and HSE06's are on the r²SCAN+rVV10 structures. Optical permittivities and Born charges are by perturbation theory, on k-points that our DFT code refines. The ions' harmonic response, the stiffness and the Berry phases are by finite differences on the k-point (¼, ¼, ¼).", "definitions": "Permittivities are relative and at fixed strain, stiffnesses are at fixed field, and piezoelectric constants are the proper ones. All are those of one domain, with no part from moving walls, hopping defects or a change of phase. Axis 3 is c, from a cation to the anion that it bonds along c, and the tensors are averaged about it. d33f = e33/C33 and e31f = e31 − e33·C13/C33 are a clamped film's, kt² = e33²/(e33² + ε₀·ε33·C33), and the sound speed is the longitudinal one at open circuit. Stiffnesses are the slopes of the stress in the strained state, and C13 is that of σ3. The effective polar frequency is that at which one vibration with all the Born charges' strength would give the ions' part of the permittivity. The shifts are means along axis 3, for a field or a strain along it, and linearity is tested only there. Coordinations are Hoppe's effective ones.", "known_errors": ["Mean errors of r²SCAN+rVV10 against measurements at room temperature, with marks that were set beforehand: undoped wurtzites' stiffness, 5% on 15 values (mark 10%); undoped wurtzites' piezoelectric constants, 17% on 6 values (mark 20%); undoped wurtzites' static permittivity, 8% on 5 values (mark 15%); AlScN's stiffness, 5% on 14 values (mark 10%) and 8% on 6 changes with doping (mark 50%); AlScN's piezoelectric constants e, 10% on 11 values (mark 20%) and 22% on 2 changes with doping (mark 50%); AlScN's piezoelectric constants d, 13% on 7 values (mark 30%); d33 in wurtzite alloys other than AlScN, 57% on 4 values (mark 30%), which misses; their gain in d33, 37% on 6 changes with doping (mark 50%); AlN alloys' coupling, 36% on 7 values (mark 30%) and 65% on 2 changes with doping (mark 50%), which misses; AlN alloys' sound speed, 6% on 5 values (mark 7%) and 20% on 3 changes with doping (mark 50%); AlN alloys' static permittivity, 19% on 8 values (mark 20%); wurtzites' optical permittivity, 12% on 11 values (mark 10%) and 37% on 5 changes with doping (mark 50%), which misses.", "For AlN and its alloys alone, the sizes were off by these amounts: static permittivity −35 to +15% (9 values); constants e −13 to +24% (14 values); constants d −22 to +28% (9 values); coupling −4 to +94% (7 values); stiffness −16 to +14% (19 values); optical permittivity −6 to −3% (3 values).", "Most alloys' measured values are films' or resonators', and laboratories differ by up to about half, so that error may not all be the method's. Strained films, GaN's piezoelectric constants and hosts other than AlN, GaN and ZnO weren't checked against measurements.", "Against denser k-meshes, in three alloys, the semilocal permittivities, stiffnesses and e33 moved by 0.2% at most, and the shears' e by under 2%.", "In 8 polar cells VASP, along our DFT code's patterns of shifts, differed on average by 12.6% in the ions' part of ε33, 1.2% in e33 and 0.3% in C33.", "In 12 nitride alloys, the standard deviation between two or three quasi-random arrangements was 0 to 8% in e33, 1 to 12% in d33f and 0 to 5% in ε33."], "phases": {"wurtzite": {"static_permittivity_33": {"r²SCAN+rVV10": 11.54, "r²SCAN": 11.56, "PBEsol": 12.37, "LDA": 12.09}, "static_permittivity_11": {"r²SCAN+rVV10": 9.63, "r²SCAN": 9.65, "PBEsol": 10.21, "LDA": 10.01}, "optical_permittivity_33": {"r²SCAN+rVV10": 4.82, "r²SCAN": 4.8, "PBEsol": 5.28, "LDA": 5.18}, "optical_permittivity_11": {"r²SCAN+rVV10": 4.69, "r²SCAN": 4.67, "PBEsol": 5.12, "LDA": 5.04}, "e33_C_per_m2": {"r²SCAN+rVV10": 1.7, "r²SCAN": 1.65, "PBEsol": 1.82, "LDA": 1.89}, "e31_C_per_m2": {"r²SCAN+rVV10": -0.53, "r²SCAN": -0.51, "PBEsol": -0.59, "LDA": -0.61}, "e15_C_per_m2": {"r²SCAN+rVV10": -0.37, "r²SCAN": -0.35, "PBEsol": -0.39, "LDA": -0.42}, "d33f_pm_per_V": {"r²SCAN+rVV10": 5.38, "r²SCAN": 5.22, "PBEsol": 6.31, "LDA": 6.25}, "e31f_C_per_m2": {"r²SCAN+rVV10": -1.11, "r²SCAN": -1.05, "PBEsol": -1.26, "LDA": -1.31}, "thickness_coupling_kt2_percent": {"r²SCAN+rVV10": 8.2, "r²SCAN": 7.7, "PBEsol": 9.5, "LDA": 9.9}, "C33_GPa": {"r²SCAN+rVV10": 316, "r²SCAN": 315, "PBEsol": 289, "LDA": 302}, "C11_GPa": {"r²SCAN+rVV10": 323, "r²SCAN": 321, "PBEsol": 301, "LDA": 315}, "C12_GPa": {"r²SCAN+rVV10": 124, "r²SCAN": 120, "PBEsol": 120, "LDA": 127}, "C13_GPa": {"r²SCAN+rVV10": 106, "r²SCAN": 104, "PBEsol": 106, "LDA": 112}, "C44_GPa": {"r²SCAN+rVV10": 101, "r²SCAN": 102, "PBEsol": 93, "LDA": 96}, "sound_speed_along_c_km_per_s": {"r²SCAN+rVV10": 9.63, "r²SCAN": 9.62, "PBEsol": 9.29, "LDA": 9.42}, "gap_eV": {"r²SCAN+rVV10": 3.37, "r²SCAN": 3.39, "PBEsol": 2.75, "LDA": 2.9, "HSE06": 4.2}, "lattice_constants_A": {"r²SCAN+rVV10": [3.211, 5.042], "r²SCAN": [3.216, 5.049], "PBEsol": [3.218, 5.041], "LDA": [3.193, 5.002]}, "what_explains_them_in_r²SCAN+rVV10": {"c_over_a": 1.57, "mean_u": 0.3857, "least_and_most_buckling_of_a_column_A": [0.34, 0.66], "volume_per_cation_site_A3": 22.51, "density_g_per_cm3": 3.711, "by_element": {"Al": {"coordination": 4.0, "bond_A": 1.913, "bader_charge_e": 2.49, "born_charge_11_33_e": [2.58, 2.73], "shift_against_N_pm_per_MV_per_cm": 0.28, "shift_against_N_pm_per_percent_of_strain": 0.97}, "La": {"coordination": 4.1, "bond_A": 2.327, "bader_charge_e": 1.82, "born_charge_11_33_e": [3.82, 3.85], "shift_against_N_pm_per_MV_per_cm": 0.36, "shift_against_N_pm_per_percent_of_strain": 1.95}, "N": {"coordination": 3.7, "bond_A": 1.917, "bader_charge_e": -2.43, "born_charge_11_33_e": [-2.68, -2.82]}}, "mean_stress_in_the_plane_GPa": 3.9, "effective_polar_frequency_11_33_per_cm": [577, 521], "ions'_part_of_the_permittivity_33": {"linear": 6.72, "between fields of ±1 MV/cm": 6.71}, "with_the_ions_clamped": {"e33_C_per_m2": -0.48, "C33_GPa": 415}, "ions'_part_of_e33_C_per_m2": {"linear": 2.18, "between strains of ±0.5%": 2.19}}}}, "changes": {"from": "AlN with La on 8.33% of the cation sites, as a (0001) film at 0% biaxial strain", "the wurtzite phase's static permittivity along c": {"r²SCAN+rVV10": 0.21, "r²SCAN": 0.21, "PBEsol": 0.26, "LDA": 0.24, "methods_agree_on_the_sign": "yes"}, "the wurtzite phase's e33, in C/m²": {"r²SCAN+rVV10": 0.2, "r²SCAN": 0.2, "PBEsol": 0.21, "LDA": 0.21, "methods_agree_on_the_sign": "yes"}, "the wurtzite phase's d33 with its plane clamped, in pm/V": {"r²SCAN+rVV10": 0.92, "r²SCAN": 0.9, "PBEsol": 1.12, "LDA": 1.1, "methods_agree_on_the_sign": "yes"}, "the wurtzite phase's thickness coupling kt², in %": {"r²SCAN+rVV10": 1.9, "r²SCAN": 1.8, "PBEsol": 2.3, "LDA": 2.3, "methods_agree_on_the_sign": "yes"}, "the wurtzite phase's C33, in GPa": {"r²SCAN+rVV10": -21, "r²SCAN": -21, "PBEsol": -21, "LDA": -23, "methods_agree_on_the_sign": "yes"}}, "r²SCAN+rVV10_structure_of_the_wurtzite_phase": {"cell_A": [[9.634, 0.0, 0.0], [0.0, 11.124, 0.0], [0.0, 0.0, 10.083]], "fractional_positions": {"Al": "0.9976 0.0037 0.0004; 0.1635 0.2513 0.9987; 0.0020 0.1673 0.2499; 0.1538 0.4148 0.2439; 0.9920 0.9984 0.4996; 0.1570 0.2535 0.4977; 0.9993 0.1669 0.7484; 0.1574 0.4198 0.7589; 0.9966 0.5015 0.0005; 0.1624 0.7501 0.0026; 0.0039 0.6689 0.2494; 0.1566 0.9167 0.2426; 0.9908 0.4974 0.5010; 0.1562 0.7562 0.4992; 0.0020 0.6649 0.7504; 0.1590 0.9154 0.7615; 0.3314 0.0009 0.9994; 0.5014 0.2448 0.0109; 0.3282 0.1757 0.2440; 0.5124 0.4043 0.2414; 0.5107 0.2422 0.4875; 0.3295 0.1577 0.7573; 0.3285 0.5043 0.0132; 0.4938 0.7541 0.9920; 0.3259 0.6851 0.2469; 0.5019 0.9223 0.2392; 0.5075 0.7556 0.5122; 0.3225 0.6747 0.7576; 0.5015 0.9169 0.7612; 0.6703 0.0013 0.9984; 0.8342 0.2491 0.9988; 0.6736 0.1612 0.2487; 0.8383 0.4083 0.2514; 0.6783 0.9933 0.4970; 0.8339 0.2471 0.4984; 0.6679 0.1541 0.7447; 0.8406 0.4145 0.7519; 0.6720 0.4956 0.0043; 0.8414 0.7551 0.9936; 0.8425 0.9221 0.2481; 0.6836 0.4960 0.5079; 0.8379 0.7504 0.5120; 0.6737 0.6697 0.7484; 0.8370 0.9174 0.7511", "La": "0.3362 0.0004 0.4938; 0.4967 0.4041 0.7532; 0.3319 0.5012 0.4799; 0.6647 0.6740 0.2509", "N": "0.0001 0.0080 0.1878; 0.1621 0.2521 0.1854; 0.9984 0.1620 0.4423; 0.1295 0.4053 0.4279; 0.0004 0.0020 0.6919; 0.1682 0.2513 0.6931; 0.9997 0.1677 0.9380; 0.1636 0.4177 0.9499; 0.9943 0.5035 0.1888; 0.1613 0.7514 0.1890; 0.9968 0.6622 0.4432; 0.1336 0.9086 0.4280; 0.9988 0.4988 0.6923; 0.1606 0.7561 0.6918; 0.0016 0.6649 0.9387; 0.1612 0.9164 0.9511; 0.3287 0.0060 0.1991; 0.5043 0.2387 0.1953; 0.3294 0.2041 0.4269; 0.5396 0.4025 0.4371; 0.3274 0.9919 0.7275; 0.4964 0.2063 0.6718; 0.3334 0.1708 0.9467; 0.4956 0.4158 0.9819; 0.3313 0.5049 0.2095; 0.4707 0.7689 0.1725; 0.3346 0.7092 0.4351; 0.5368 0.9021 0.4243; 0.3039 0.5161 0.7105; 0.4967 0.7517 0.7034; 0.3280 0.6689 0.9460; 0.5032 0.9217 0.9469; 0.6731 0.9990 0.1863; 0.8375 0.2452 0.1902; 0.6752 0.1565 0.4376; 0.8361 0.4117 0.4414; 0.6697 0.9904 0.6901; 0.8306 0.2478 0.6902; 0.6657 0.1681 0.9378; 0.8353 0.4137 0.9405; 0.6766 0.4748 0.1863; 0.8639 0.7672 0.1785; 0.6697 0.6639 0.4825; 0.8365 0.9111 0.4407; 0.6928 0.5079 0.6945; 0.8408 0.7538 0.7003; 0.6678 0.6670 0.9488; 0.8348 0.9210 0.9385"}}, "run_times": ["one phase's search with PET-MAD, and its r²SCAN+rVV10 relaxations in our DFT code (96 atoms): 164 s on 4 vCPUs (AMD EPYC).", "one phase's search with PET-MAD, and its r²SCAN+rVV10 relaxations in our DFT code (96 atoms): 126 s on 8 vCPUs (AMD EPYC).", "one phase's r²SCAN+rVV10 relaxations in our DFT code as a clamped film, with starts and steps from PET-MAD (96 atoms): 149 s on 8 vCPUs (Intel Xeon).", "r²SCAN+rVV10 relaxations and responses to fields and strains, for 1 phase, in our DFT code (96 atoms): 626 s on 16 vCPUs (AMD EPYC).", "the phases relaxed again in r²SCAN, in our DFT code, with steps from PET-MAD (96 atoms): 131 s on 8 vCPUs (Intel Xeon).", "r²SCAN relaxations and responses to fields and strains, for 1 phase, in our DFT code (96 atoms): 431 s on 16 vCPUs (AMD EPYC).", "the phases relaxed again in PBEsol, in our DFT code, with steps from PET-MAD (96 atoms): 270 s on 8 vCPUs (Intel Xeon).", "PBEsol relaxations and responses to fields and strains, for 1 phase, in our DFT code (96 atoms): 602 s on 16 vCPUs (Intel Xeon).", "the phases relaxed again in LDA, in our DFT code, with steps from PET-MAD (96 atoms): 67 s on 8 vCPUs (AMD EPYC).", "LDA relaxations and responses to fields and strains, for 1 phase, in our DFT code (96 atoms): 758 s on 16 vCPUs (Intel Xeon Platinum 8259CL).", "HSE06 single points in our DFT code, with a search for lower electronic states (96 atoms): 171 s on 16 vCPUs (AMD EPYC)."]}